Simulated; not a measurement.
{"fragment": "O", "formula": "O", "covered_by": "acac*, 5 in the cell, or 3.1 a nm²", "abbreviations": {"acac": "acetylacetonate, C5H7O2"}, "face": "Ir(111)", "about": "Part of a network of reactions for the thermal atomic layer deposition of Ir on itself. The slab was cut from the crystal at rev-vdW-DF2's lattice (a = 3.859 Å), and is 11.1 Å thick, with its lowest 67% of atoms held. In rev-vdW-DF2's tests of this slab with Cl, CO and an adatom, a finer k-mesh than the energies' moved an energy of adsorption by up to 0.02 eV (1.0%), a wider cell (where the site was the same) by 0.05 eV (2.3%), and more held layers by 0.06 eV (2.9%), where the percentages are of those energies' mean size.", "method": "Plane-wave PAW DFT in our DFT code. rev-vdW-DF2 made the structures and vibrations, from starts that learned potentials proposed, and r²SCAN+rVV10, optB88-vdW and RPBE are single points on those structures. optB88-vdW is close kin to rev-vdW-DF2, so their agreement shows little. RPBE has no dispersion, so it binds large fragments too weakly, to the slab and to each other. A star marks what is adsorbed. Energies are electronic, with no zero-point energy unless they say so. PET-MAD ran with D3 dispersion. The slab is Ir150, with its lowest 100 atoms held, in a cell of 1.61 nm² by 30 Å, with a dipole correction. Its k-mesh is 2×2 shifted for structures and 3×3 shifted for energies, which are extrapolated from a Gaussian smearing of 0.2 eV. Each energy had a search for lower electronic states. rev-vdW-DF2's also tested for a magnet, and the other methods have spin only where it found one. In a bond or a structure the slab's atoms are marked (s) and the layer's (l), and z is from the slab's highest atom under the layer alone. Atoms count as bonded within 1.22 times the sum of their covalent radii plus 0.1 Å, and hollows of different stacking aren't told apart. Wavenumbers are with the slab held still, so by the reduced mass the stretch of a bond to one of its atoms is too low, by up to about half where that atom is much the lighter. The layer is held still too, so the stretch of a heavy atom's bond to one of its light atoms can be several times too low. The layer's copies are spectators, and whatever the equation names is added to them. Every structure has that same count, which stay whole on the slab but are arranged anew, and its energy is taken against the layer alone, as its own search arranged it, which needn't be the lowest way. What is added can squeeze the spectators into the rest of a small cell, which can cost more than on a wide face at this coverage. Only a metal atom that is added, bare or in a complex, may bond to spectators, and not if one of its ligands is their like. Any other bond to one counts as another species, and so as another step. Whether such a layer would form, or last at a process's temperature, isn't tested here.", "the_layer_alone_in_rev-vdW-DF2": {"copies_by_their_bonds": {"C to 1 Ir; O to 1 Ir (×2)": 3, "C to 1 Ir (×2); O to 1 Ir (×2)": 2}}, "known_errors": ["Against 9 binding energies of H, O and small molecules on Ru, Rh and Ir, derived from measurements, the mean absolute error was 0.33 eV (29% of the mean size) in rev-vdW-DF2, 0.49 (43%) in r²SCAN+rVV10, 0.33 (29%) in optB88-vdW and 0.29 (25%) in RPBE. In rev-vdW-DF2, all of them were too strong. RPBE's error is mostly that of NH₃ and two alkanes, which it binds too weakly or not at all. In rev-vdW-DF2, 7 differences between them of over 0.2 eV (0.61 on average) were 25% off, and 100% had the right sign. So rev-vdW-DF2 missed our pass mark (0.2 eV and 25%, with differences under 50% off and 85% right in sign). Trends between faces are barely tested. No measured case had a halogen, a precursor or a large ligand, or was on Mo or a compound.", "That check is of clean faces. Among spectators only two values were checked, water's binding among O on Ru and CO's barrier to burning among O on Rh (with 0.44 of a layer, against the measured 0.5), and the mean absolute error was 0.18 eV (20% of the mean size) in rev-vdW-DF2, 0.33 (37%) in r²SCAN+rVV10, 0.18 (21%) in optB88-vdW and 0.27 (30%) in RPBE. These are too few for a pass.", "A lower arrangement may exist. A fragment that is no step's reactant has seldom had such a start.", "Of 161 random states and tops on covered faces, a search twice as long from another seed found one lower by over 0.1 eV for 29 (18%), by 1.12 eV at most, and only a higher one for 25. It found one for 1 of the 2 that had none.", "In 14 random cases with no spin in the narrower cells, VASP's r²SCAN+rVV10 gave the saddles' heights over their two ends within 0.008 eV of this program's on average (1.0% of their mean size), and 0.04 eV at worst."], "search": "The learned potential PET-MAD relaxed 56 starts, and then 64 changes to the lowest. Some were set aside, as it bonded to a spectator (6 starts). Another learned potential relaxed the lowest again. DFT relaxed 4 of the proposed structures.", "reaction": "H2O(g) → O* + H2(g)", "its_energy_eV": {"covered": {"rev-vdW-DF2": 0.58, "r²SCAN+rVV10": 0.53, "optB88-vdW": 0.53, "RPBE": 1.13, "range": "0.60 eV, 87% of their mean size (0.05 eV without RPBE)", "signs": "agree"}, "clean": {"rev-vdW-DF2": 0.44, "r²SCAN+rVV10": 0.42, "optB88-vdW": 0.4, "RPBE": 0.85}}, "rise_from_the_clean_face_eV": {"rev-vdW-DF2": 0.14, "r²SCAN+rVV10": 0.1, "optB88-vdW": 0.13, "RPBE": 0.29, "range": "0.19 eV, 115% of their mean size (0.04 eV without RPBE)", "signs": "agree"}, "in_rev-vdW-DF2": {"bonded": "O to 3 Ir", "bonded_on_the_clean_face": "O to 3 Ir", "bonds_to_the_slab_Å": {"O1–Ir(s)": [2.04, 2.04, 2.07]}, "bader_charge_e": -0.8, "work_function_eV": {"the_layer_alone": 3.48, "with_it": 3.49}, "wavenumbers_cm-1": "351 384 502", "to_the_nearest_spectators_Å": ["O1–H(l) 2.48", "O1–C(l) 2.78", "O1–O(l) 3.08"], "structure_Å": "O1 0.00 0.00 1.20; Ir(s) -1.40 0.67 -0.14; Ir(s) -0.02 -1.75 0.09; Ir(s) 1.35 0.76 -0.13; H(l) 0.01 1.84 2.87; C(l) -0.20 -1.94 3.18; O(l) 2.77 -1.20 1.82"}, "notes": ["Some of the clean face's values are from a cell of another width."], "run_times": ["a search for a fragment's layers with the learned potential PET-MAD (276 atoms): 7,503 s on 16 vCPUs (AMD EPYC).", "anneals by molecular dynamics, and relaxations with a learned potential, and not DFT (220 atoms): 168 s on one shared H100.", "relaxations with a learned potential, and not DFT, 2 runs (220 to 221 atoms): 3 to 5 s each on one shared H100.", "rev-vdW-DF2 relaxation of a slab in our DFT code, 9 runs (220 to 221 atoms): 433 to 1,259 s each on 16 vCPUs (AMD EPYC, Intel Xeon).", "a run of our DFT code that needed more memory (220 atoms): 724 s on 32 vCPUs (AMD EPYC).", "rev-vdW-DF2 single point on a slab in our DFT code, with a search for lower electronic states (220 atoms): 925 s on 60 vCPUs (Intel Xeon).", "a search for a fragment's poses with the learned potential PET-MAD (151 atoms): 61 s on 16 vCPUs (AMD EPYC).", "a search for a fragment's poses among spectators with the learned potential PET-MAD (221 atoms): 1,793 s on 16 vCPUs (AMD EPYC).", "rev-vdW-DF2 single point on a slab in our DFT code, with a search for lower electronic states, 3 runs (220 to 221 atoms): 822 to 3,268 s each on 32 vCPUs (AMD EPYC, Intel Xeon).", "r²SCAN+rVV10 single point on a slab in our DFT code, with a search for lower electronic states, 3 runs (220 to 221 atoms): 416 to 1,611 s each on 32 vCPUs (AMD EPYC, Intel Xeon).", "optB88-vdW single point on a slab in our DFT code, with a search for lower electronic states, 3 runs (220 to 221 atoms): 137 to 214 s each on 32 vCPUs (AMD EPYC, Intel Xeon).", "RPBE single point on a slab in our DFT code, with a search for lower electronic states, 3 runs (220 to 221 atoms): 128 to 172 s each on 32 vCPUs (AMD EPYC, Intel Xeon).", "rev-vdW-DF2 single point on a slab in our DFT code, with a search for lower electronic states, 2 runs (220 atoms): 141 to 176 s each on 16 vCPUs (AMD EPYC).", "rev-vdW-DF2 force constants of an adsorbate by finite differences in our DFT code (221 atoms): 797 s on 16 vCPUs (Intel Xeon)."]}